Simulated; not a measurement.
{"material": "amorphous SiO₂/largely crystalline HfO₂ with an oxide layer of 75% Tl and 25% Lu", "family": "dipole layers between amorphous silica and largely crystalline hafnia", "design": {"dopant": "Tl", "codopant": "Lu", "share": 25}, "added_cations_1e14_per_cm2": {"Lu": 1.81, "Tl": 5.44}, "method": "Learned potentials made this structure. NEP89 quenched the two films, and PET-MAD relaxed them, and then, with every mass set to 25 u, melted the middle of the stack at 5000 K, held it at 3200 K for 4.5 ps, cooled it to 1400 K in 9 ps and then to 100 K, and relaxed it. r²SCAN at 500 eV (PAW, Γ point, dipole correction) then relaxed it for up to 12 steps, towards 0.12 eV/Å. Atoms tagged 0 stayed where the potentials put them, and those tagged 2 moved as one body. The undoped stacks' and crystalline oxides' values were calculated beforehand in the DFT code, with the same PAW files. A threshold shift is the vacuum step of a blank, which is the same stack with a layer of HfO₂, less this stack's.", "check_against_measurements": "This method missed its check: for six elements, differences between mean shifts were 0.32 V off, where 0.25 was allowed and predicting no change gives 0.44. That supports a large change's direction, and not its size. The other quantities are unchecked. No measured shift was compared for Lu. No measured shift was compared for Tl.", "limits": "There is no silicon channel, gate metal or fixed charge, and the layer was put at the interface by hand. The potentials have no explicit long-range electrostatics. PET-MAD's energies favour large dipoles more than r²SCAN's do, so it probably exaggerates differences between layers. The slab's free faces can set its gap. The melt's height is fixed by an assumed volume for each oxide, which the added thickness mostly repeats.", "note": "This is one small glass. Its step scatters from glass to glass by 0.6 to 1.2 V, depending on the layer, so only the mean of many is a prediction. A state's shares are as the DFT code divides it among the atoms, and another division would give other shares.", "zero_of_the_shifts": "The blank only adds HfO₂ to HfO₂, which should shift nothing, yet its vacuum step lies 0.26 ± 0.05 V from that of the stack with no layer, for an unknown cause. So the zero of these shifts is unsure by about that much, and those from the blank were mostly more negative than the measured ones.", "threshold_shift_of_all_cells_V": {"mean": -0.872, "standard_error": 0.071, "cells": 125, "mean_from_the_stack_with_no_layer": -0.607}, "r2SCAN": {"vacuum_step_hafnia_less_silica_eV": -0.319, "slab_gap_eV": 3.217, "highest_filled_state_shares": {"O": 0.81, "Si": 0.0, "Hf": 0.03, "Tl": 0.12, "Lu": 0.04}, "lowest_empty_state_shares": {"O": 0.33, "Si": 0.01, "Hf": 0.07, "Tl": 0.58, "Lu": 0.01}, "threshold_shift_V": -1.371, "largest_force_left_eV_per_angstrom": 0.11, "dopants": {"Lu": {"effective_coordination_number": 5.39, "oxygen_bond_angstrom": 2.192, "share_of_its_oxygens_on_Si": 0.45, "share_of_its_oxygens_on_Hf": 0.55}, "Tl": {"effective_coordination_number": 3.14, "oxygen_bond_angstrom": 2.614, "share_of_its_oxygens_on_Si": 0.53, "share_of_its_oxygens_on_Hf": 0.47}}, "Si_O_Si_bridges": 45, "oxygens_on_one_Si": 6, "O_O_bonds": 0}, "structure_from_the_learned_potentials": {"cell_angstrom": [10.5, 10.5, 29.0], "elements": "O O O O O O O O O Si O O Si Si O Si Si Si O O O O O O O Si O O O O O Si O O O O O O O O O O Si Si Si O Si O O O Si O O O Si Si O O Si Si Si O Si O Si Si O O Si O Si Si O Hf O O O O O O O Hf Hf O O O Hf Hf O Hf O O O Hf Hf O Hf O O O Hf O O O O O O Hf O O O O Hf O O Hf O Hf Hf O O O O Hf O Hf O O O O O Hf O Hf Hf O Hf Hf O Hf O Hf O O O Tl O Tl Tl Lu O Tl Lu O Tl O O Tl", "tags": "10010001001010111010110111011000110111100011001000000010111011111011000022212112122111212112221111111212121121222111112212211211122222122122212211111111111111", "positions_angstrom": [[2.548, 2.439, 10.296], [7.977, 2.748, 6.842], [0.426, 9.484, 7.424], [5.531, 7.171, 12.922], [2.584, 2.646, 5.714], [4.185, 0.449, 6.175], [9.515, 9.741, 5.237], [1.611, 5.817, 9.817], [2.039, 4.202, 7.74], [7.746, 1.691, 8.037], [4.398, 0.551, 14.389], [6.371, 1.012, 7.58], [2.353, 1.061, 9.475], [0.568, 9.525, 5.798], [6.918, 6.045, 14.935], [5.269, 4.962, 9.621], [1.825, 5.857, 11.404], [9.56, 9.828, 8.212], [6.334, 0.113, 10.348], [1.297, 8.131, 5.3], [8.661, 6.054, 10.128], [3.688, 0.179, 9.803], [8.597, 4.931, 5.6], [8.227, 6.612, 12.66], [7.551, 2.246, 9.53], [3.416, 3.257, 11.39], [0.085, 3.268, 6.212], [8.944, 4.16, 11.959], [6.517, 4.624, 12.806], [8.351, 9.051, 7.456], [9.152, 0.88, 8.042], [5.559, 10.349, 6.833], [8.179, 3.153, 14.295], [3.072, 6.918, 11.738], [2.138, 6.81, 7.476], [0.206, 9.681, 12.301], [9.658, 9.27, 9.724], [7.028, 2.163, 12.078], [5.098, 3.064, 15.072], [9.245, 4.48, 8.184], [2.243, 1.184, 7.866], [7.773, 6.522, 7.551], [9.188, 5.751, 11.641], [4.701, 7.202, 11.51], [9.147, 3.828, 6.676], [1.614, 5.299, 5.417], [7.694, 3.47, 12.803], [8.038, 7.598, 5.214], [1.598, 0.23, 5.464], [6.657, 4.666, 8.811], [1.607, 3.85, 6.222], [4.051, 5.562, 8.734], [10.165, 6.702, 6.58], [6.602, 9.758, 5.693], [7.431, 1.258, 10.804], [1.216, 6.734, 6.141], [2.586, 2.053, 15.159], [5.572, 6.172, 10.64], [5.06, 9.812, 9.664], [2.69, 1.112, 6.297], [6.783, 6.149, 13.345], [2.436, 4.456, 11.926], [10.217, 10.256, 10.907], [4.792, 8.601, 10.715], [4.002, 2.143, 14.338], [8.066, 5.465, 8.732], [4.719, 3.733, 10.525], [8.91, 0.711, 11.18], [8.619, 6.443, 6.178], [5.19, 9.317, 8.065], [2.451, 5.576, 8.488], [8.099, 9.102, 5.844], [5.543, 3.931, 21.968], [4.074, 7.431, 23.356], [2.778, 2.184, 23.73], [4.132, 9.18, 19.704], [5.22, 9.181, 23.781], [6.898, 5.638, 20.09], [9.348, 2.223, 19.82], [8.073, 3.932, 21.778], [4.778, 9.201, 16.292], [6.66, 5.681, 22.259], [1.409, 2.184, 22.256], [1.64, 2.153, 20.164], [9.358, 5.859, 19.257], [1.838, 3.831, 18.169], [1.411, 9.183, 22.253], [0.546, 5.472, 18.189], [10.472, 2.181, 23.782], [3.072, 0.475, 19.711], [4.314, 0.609, 17.967], [2.779, 9.186, 23.728], [2.777, 5.687, 23.729], [4.074, 0.431, 23.358], [8.195, 3.928, 19.123], [9.818, 3.77, 17.86], [3.176, 3.951, 19.702], [4.185, 2.171, 19.983], [7.26, 5.139, 17.561], [1.621, 9.306, 20.018], [5.443, 9.154, 18.133], [2.824, 7.433, 21.771], [0.352, 5.854, 16.272], [5.218, 5.68, 23.781], [3.81, 2.462, 12.717], [8.028, 5.684, 23.735], [6.886, 2.173, 20.074], [5.67, 2.042, 18.489], [0.293, 3.934, 21.969], [6.829, 0.213, 18.16], [0.294, 7.433, 21.968], [10.472, 9.183, 23.781], [9.324, 7.432, 23.361], [9.394, 8.913, 19.202], [4.807, 3.945, 18.212], [5.603, 5.836, 18.499], [1.418, 7.433, 18.225], [0.628, 9.399, 18.141], [4.072, 3.93, 23.359], [8.074, 0.433, 21.776], [6.804, 7.616, 18.177], [8.03, 2.185, 23.736], [8.075, 7.432, 21.777], [0.393, 2.194, 18.561], [1.672, 5.641, 20.079], [6.661, 2.183, 22.261], [7.015, 9.207, 20.209], [7.306, 2.75, 17.583], [1.344, 9.385, 16.214], [2.823, 0.433, 21.772], [5.546, 0.433, 21.969], [9.326, 0.431, 23.36], [0.295, 0.433, 21.965], [1.409, 5.684, 22.255], [2.929, 7.39, 19.64], [5.22, 2.182, 23.786], [6.662, 9.182, 22.258], [8.282, 0.356, 19.539], [5.548, 7.432, 21.968], [9.324, 3.932, 23.362], [8.029, 9.185, 23.734], [8.124, 7.458, 19.71], [2.821, 3.933, 21.774], [10.471, 5.683, 23.783], [1.005, 0.452, 10.13], [8.711, 7.277, 16.077], [9.797, 0.521, 18.011], [2.508, 7.158, 15.709], [0.544, 3.885, 14.771], [3.108, 0.163, 16.189], [4.212, 7.244, 18.012], [9.935, 0.2, 14.476], [6.866, 3.927, 15.787], [1.815, 0.631, 18.088], [2.642, 9.731, 12.623], [0.294, 6.099, 11.95], [4.173, 5.714, 20.006], [6.366, 9.836, 14.615]]}, "structure_after_r2SCAN": {"cell_angstrom": [10.5, 10.5, 29.0], "elements": "O O O O O O O O O Si O O Si Si O Si Si Si O O O O O O O Si O O O O O Si O O O O O O O O O O Si Si Si O Si O O O Si O O O Si Si O O Si Si Si O Si O Si Si O O Si O Si Si O Hf O O O O O O O Hf Hf O O O Hf Hf O Hf O O O Hf Hf O Hf O O O Hf O O O O O O Hf O O O O Hf O O Hf O Hf Hf O O O O Hf O Hf O O O O O Hf O Hf Hf O Hf Hf O Hf O Hf O O O Tl O Tl Tl Lu O Tl Lu O Tl O O Tl", "tags": "10010001001010111010110111011000110111100011001000000010111011111011000022212112122111212112221111111212121121222111112212211211122222122122212211111111111111", "positions_angstrom": [[2.509, 2.475, 10.238], [7.977, 2.748, 6.842], [0.426, 9.484, 7.424], [5.512, 7.188, 12.884], [2.584, 2.646, 5.714], [4.185, 0.449, 6.175], [9.515, 9.741, 5.237], [1.594, 5.807, 9.805], [2.039, 4.202, 7.74], [7.746, 1.691, 8.037], [4.326, 0.531, 14.315], [6.371, 1.012, 7.58], [2.347, 1.066, 9.474], [0.568, 9.525, 5.798], [6.857, 6.034, 14.878], [5.268, 4.961, 9.618], [1.809, 5.856, 11.393], [9.56, 9.828, 8.212], [6.345, 0.104, 10.336], [1.297, 8.131, 5.3], [8.66, 6.071, 10.114], [3.706, 0.219, 9.791], [8.597, 4.931, 5.6], [8.208, 6.622, 12.634], [7.548, 2.249, 9.523], [3.391, 3.257, 11.343], [0.085, 3.268, 6.212], [8.924, 4.167, 11.927], [6.488, 4.645, 12.718], [8.351, 9.051, 7.456], [9.152, 0.88, 8.042], [5.559, 10.349, 6.833], [8.121, 3.2, 14.269], [3.055, 6.923, 11.702], [2.138, 6.81, 7.476], [0.191, 9.622, 12.285], [9.662, 9.26, 9.712], [7.023, 2.166, 12.056], [5.016, 3.053, 14.978], [9.245, 4.48, 8.184], [2.243, 1.184, 7.866], [7.773, 6.522, 7.551], [9.176, 5.757, 11.63], [4.681, 7.211, 11.48], [9.147, 3.828, 6.676], [1.614, 5.299, 5.417], [7.662, 3.49, 12.767], [8.038, 7.598, 5.214], [1.598, 0.23, 5.464], [6.657, 4.666, 8.811], [1.607, 3.85, 6.222], [4.051, 5.562, 8.734], [10.165, 6.702, 6.58], [6.602, 9.758, 5.693], [7.438, 1.254, 10.798], [1.216, 6.734, 6.141], [2.502, 2.038, 15.042], [5.558, 6.184, 10.617], [5.058, 9.827, 9.662], [2.69, 1.112, 6.297], [6.754, 6.157, 13.293], [2.435, 4.461, 11.903], [10.219, 10.237, 10.907], [4.765, 8.604, 10.681], [3.935, 2.115, 14.257], [8.066, 5.465, 8.732], [4.709, 3.726, 10.497], [8.917, 0.705, 11.152], [8.619, 6.443, 6.178], [5.19, 9.317, 8.065], [2.451, 5.576, 8.488], [8.099, 9.102, 5.844], [5.389, 3.95, 21.855], [3.919, 7.45, 23.242], [2.624, 2.203, 23.617], [3.958, 9.2, 19.598], [5.066, 9.2, 23.668], [6.744, 5.66, 19.985], [9.191, 2.236, 19.721], [7.919, 3.951, 21.665], [4.611, 9.2, 16.201], [6.506, 5.7, 22.146], [1.255, 2.203, 22.142], [1.49, 2.169, 20.046], [9.207, 5.891, 19.155], [1.682, 3.846, 18.054], [1.256, 9.202, 22.14], [0.389, 5.486, 18.096], [10.317, 2.2, 23.669], [2.905, 0.499, 19.602], [4.153, 0.621, 17.873], [2.625, 9.205, 23.615], [2.623, 5.706, 23.616], [3.919, 0.45, 23.245], [8.039, 3.955, 19.039], [9.66, 3.794, 17.773], [3.023, 3.966, 19.59], [4.032, 2.189, 19.879], [7.124, 5.173, 17.486], [1.451, 9.328, 19.902], [5.28, 9.159, 18.044], [2.669, 7.452, 21.658], [0.188, 5.852, 16.161], [5.064, 5.699, 23.668], [3.778, 2.407, 12.63], [7.874, 5.703, 23.622], [6.728, 2.189, 19.965], [5.51, 2.055, 18.391], [0.139, 3.952, 21.856], [6.666, 0.229, 18.047], [0.14, 7.452, 21.855], [10.318, 9.202, 23.668], [9.17, 7.451, 23.248], [9.236, 8.931, 19.107], [4.65, 3.958, 18.102], [5.446, 5.851, 18.403], [1.263, 7.449, 18.104], [0.454, 9.404, 18.054], [3.918, 3.949, 23.246], [7.919, 0.452, 21.663], [6.645, 7.63, 18.074], [7.876, 2.203, 23.623], [7.921, 7.45, 21.664], [0.221, 2.204, 18.467], [1.517, 5.654, 19.955], [6.507, 2.202, 22.148], [6.845, 9.226, 20.087], [7.167, 2.756, 17.505], [1.159, 9.407, 16.094], [2.669, 0.452, 21.659], [5.391, 0.452, 21.856], [9.172, 0.45, 23.246], [0.14, 0.452, 21.852], [1.254, 5.703, 22.142], [2.772, 7.403, 19.529], [5.066, 2.2, 23.672], [6.507, 9.201, 22.145], [8.113, 0.373, 19.426], [5.393, 7.45, 21.854], [9.169, 3.951, 23.249], [7.875, 9.204, 23.62], [7.966, 7.476, 19.608], [2.667, 3.952, 21.661], [10.316, 5.702, 23.67], [1.016, 0.428, 10.131], [8.591, 7.314, 16.037], [9.622, 0.534, 17.911], [2.254, 7.176, 15.54], [0.379, 3.788, 14.821], [2.958, 0.16, 16.101], [4.052, 7.258, 17.917], [9.843, 0.063, 14.488], [6.758, 3.933, 15.736], [1.646, 0.634, 17.968], [2.649, 9.751, 12.572], [0.28, 6.105, 11.936], [4.018, 5.731, 19.907], [6.278, 9.783, 14.601]]}, "run_times": ["melt and quench of 2 cells with the learned potential PET-MAD, 64 runs (158 atoms): 1,978 to 5,809 s each on 4 vCPUs (AMD EPYC, Intel Xeon).", "r²SCAN relaxation, 126 runs (158 atoms): 113 to 1,008 s each on 16 vCPUs (AMD EPYC, Intel Xeon).", "HSE06 single point, 3 runs (158 atoms): 393 to 486 s each on 16 vCPUs (AMD EPYC)."]}